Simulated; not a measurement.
{"material": "amorphous Hf₅₀Y₃₁Zr₁₉ oxide", "family": "amorphous high-κ oxides", "design": {"base": "Hf", "second": "Zr", "second_percent": 19, "third": "Y", "third_percent": 31, "fourth": null, "fourth_percent": 0, "nitrogen": 0}, "nominal_atomic_percent": {"Hf": 17.57, "O": 64.85, "Y": 10.9, "Zr": 6.68}, "method": "One cell of this glass, which learned potentials quenched from the melt and DFT then relaxed. One cell's values scatter about the glass's. Springs kept the hot anions from pairing. So fast a quench leaves more disorder than a real glass has, and the composition may really crystallise or unmix. VASP then calculated the cells in r²SCAN+rVV10 at one k-point, without spin. A cell counts as relaxed if no force is over 0.15 eV/Å. A learned potential proposes how the ions follow a strain or a field, and directions in which it slides are pinned. That can leave one cell's modulus a fifth too high. The moduli are Voigt's averages, an upper bound. Neighbours are counted within 1.32 times the cation's usual distance to its three nearest anions, and their means are over the cations. The mean bond length averages each kind of bond's median. The formation energy is from the elements' crystals and molecules, whose runs had their own cutoff and k-meshes, with no correction. The electrons' responses are plain r²SCAN's. The spectrum is of independent electrons on a finer mesh, with the empty bands raised by HSE06's shift. Tauc's line is fitted where α is 30,000 to 200,000 per cm, and no gap is given where it ends well below the cells' lowest transitions. The index is at 633 nm, from ε∞ in a finite field, with that spectrum's dispersion.", "check_against_measurements": {"summary": "Against measurements on dense films and bulk glasses of oxides and oxynitrides, this method's mean error, and its root-mean-square error in a change, were: density 1% low and 5% (45 cases); Young's modulus 18% low and 21% (29 cases); index 1% high and 3% (34 cases); dielectric constant κ 3% low and 37% (76 cases); Tauc gap 13% low and 23% (31 cases, and 1 with no value). Over amorphous materials of all sorts, they were 1% high and 2% for 50 bond lengths, and 1% high and 13% for 53 coordination numbers. No formation energy or thermal conductivity was compared.", "properties": {"density": {"bar": "met", "least_change_taken_as_resolved": "12%"}, "Young's modulus": {"bar": "missed, with an error in a change of 21% (23% among films), against a bar of 11% and 64% for predicting no change", "least_change_taken_as_resolved": "26%"}, "refractive index": {"bar": "missed, with an error in a change of 4.1% among films, against a bar of 3.5% and 19% for predicting no change", "least_change_taken_as_resolved": "7%"}, "dielectric constant κ": {"bar": "missed, with an error in a change of 37% (45% among films), against a bar of 15% and 90% for predicting no change", "least_change_taken_as_resolved": "57%"}, "Tauc gap": {"bar": "missed, with an error in a change of 23%, against a bar of 9% and 39% for predicting no change", "least_change_taken_as_resolved": "26%"}, "mean bond length": {"bar": "missed, with an error in a change of 2.7% among films, against a bar of 2% and 22% for predicting no change", "least_change_taken_as_resolved": "4%"}, "mean coordination number": {"bar": "missed, with an error in a change of 13% (15% among films), against a bar of 10% and 69% for predicting no change", "least_change_taken_as_resolved": "17%"}}}, "atoms_in_the_cell": {"Hf": 17, "O": 63, "Y": 10, "Zr": 7}, "density_g_per_cm3": 7.872, "youngs_modulus_gpa": 146.974, "mean_coordination": 6.735, "mean_bond_length_angstrom": 2.19, "formation_energy_ev_per_atom": -3.797, "static_dielectric_constant": 25.414, "refractive_index": 2.139, "tauc_gap_ev": 5.245, "bulk_modulus_gpa": 134.358, "shear_modulus_gpa": 55.77, "electronic_dielectric_constant": 4.436, "hse06_gap_between_levels_at_gamma_ev": 5.247, "failures": [], "structure_from_the_learned_potential": {"cubic_cell_side_angstrom": 10.576, "positions_angstrom": {"Hf": [[3.457, 3.732, 8.722], [1.803, 2.063, 6.215], [2.75, 4.502, 3.398], [7.237, 6.103, 3.527], [7.405, 9.841, 4.691], [5.055, 0.645, 7.242], [4.681, 0.804, 3.841], [8.249, 2.302, 6.335], [8.577, 6.406, 6.407], [7.565, 1.626, 9.607], [1.822, 0.877, 9.403], [9.645, 10.299, 7.862], [0.111, 2.362, 1.117], [7.341, 8.127, 9.233], [2.119, 9.486, 6.035], [5.141, 10.06, 0.346], [2.08, 9.328, 1.096]], "O": [[1.898, 7.649, 10.418], [10.473, 5.358, 9.903], [8.112, 10.149, 9.216], [4.847, 3.965, 7.261], [3.224, 2.37, 10.301], [1.419, 3.788, 1.872], [2.008, 2.94, 4.454], [1.035, 0.504, 5.161], [9.201, 1.694, 8.205], [5.072, 4.204, 10.012], [9.056, 8.299, 7.598], [7.501, 7.807, 5.015], [1.109, 0.361, 7.511], [0.028, 6.117, 1.576], [9.009, 7.694, 10.282], [3.192, 1.745, 7.886], [6.323, 9.788, 6.586], [3.875, 9.426, 7.414], [2.43, 6.673, 2.529], [5.645, 1.805, 5.556], [9.354, 3.827, 1.851], [0.228, 9.855, 9.567], [8.915, 1.27, 0.7], [3.468, 0.577, 5.575], [6.365, 2.059, 0.686], [6.862, 9.181, 0.682], [8.332, 4.418, 7.074], [3.142, 9.989, 9.977], [5.618, 0.496, 9.25], [7.073, 6.198, 10.191], [1.321, 0.673, 0.994], [2.503, 9.736, 3.129], [6.486, 5.461, 5.383], [6.682, 0.728, 3.435], [3.201, 7.865, 5.261], [4.009, 6.635, 7.529], [0.585, 8.648, 4.901], [1.897, 3.922, 7.29], [8.385, 7.003, 2.209], [3.736, 4.784, 1.536], [2.616, 5.405, 9.472], [8.931, 9.72, 3.34], [4.046, 8.528, 1.316], [6.747, 2.212, 7.788], [0.313, 8.888, 1.946], [8.226, 3.688, 9.798], [5.258, 8.119, 9.603], [3.786, 5.124, 4.981], [9.087, 5.742, 4.534], [1.669, 8.073, 7.522], [6.829, 4.741, 2.058], [10.216, 1.676, 3.045], [4.559, 2.982, 3.353], [5.42, 6.861, 3.027], [4.364, 0.773, 1.778], [5.245, 9.374, 4.183], [8.663, 0.321, 5.961], [0.685, 2.528, 9.735], [1.145, 5.421, 4.386], [6.943, 6.825, 7.657], [10.329, 2.77, 6.136], [10.437, 6.004, 7.158], [7.991, 3.118, 4.523]], "Y": [[5.309, 6.254, 0.864], [8.999, 9.549, 0.938], [10.23, 3.901, 8.27], [6.652, 4.675, 8.537], [5.379, 7.772, 6.212], [2.085, 6.035, 6.342], [10.501, 7.139, 3.415], [10.274, 3.727, 4.122], [7.712, 2.434, 2.407], [0.116, 7.403, 8.958]], "Zr": [[3.37, 7.978, 8.814], [5.319, 3.872, 5.321], [3.792, 8.049, 3.329], [1.731, 5.62, 0.718], [0.298, 10.362, 3.533], [4.566, 2.881, 1.077], [8.82, 5.52, 0.691]]}}, "structure_relaxed_by_dft": {"cubic_cell_side_angstrom": 10.552, "positions_angstrom": {"Hf": [[3.445, 3.715, 8.7], [1.795, 2.057, 6.198], [2.749, 4.499, 3.39], [7.224, 6.066, 3.522], [7.379, 9.82, 4.679], [5.048, 0.638, 7.225], [4.638, 0.786, 3.824], [8.23, 2.312, 6.32], [8.551, 6.398, 6.388], [7.552, 1.623, 9.583], [1.807, 0.863, 9.387], [9.613, 10.286, 7.82], [0.113, 2.361, 1.114], [7.326, 8.124, 9.204], [2.115, 9.466, 6.018], [5.136, 10.04, 0.337], [2.099, 9.308, 1.115]], "O": [[1.89, 7.641, 10.413], [10.478, 5.347, 9.883], [8.104, 10.132, 9.195], [4.826, 3.936, 7.233], [3.197, 2.363, 10.281], [1.411, 3.776, 1.882], [1.999, 2.939, 4.445], [1.02, 0.511, 5.146], [9.181, 1.701, 8.181], [5.056, 4.178, 9.989], [9.034, 8.29, 7.573], [7.504, 7.789, 4.993], [1.113, 0.346, 7.487], [0.026, 6.081, 1.591], [8.992, 7.664, 10.252], [3.186, 1.733, 7.876], [6.346, 9.761, 6.599], [3.879, 9.393, 7.377], [2.428, 6.664, 2.521], [5.633, 1.773, 5.538], [9.322, 3.816, 1.845], [0.222, 9.843, 9.543], [8.896, 1.273, 0.685], [3.446, 0.586, 5.567], [6.341, 2.016, 0.682], [6.857, 9.157, 0.673], [8.304, 4.398, 7.053], [3.137, 9.964, 9.958], [5.61, 0.493, 9.217], [7.043, 6.199, 10.161], [1.305, 0.667, 1.012], [2.526, 9.732, 3.152], [6.476, 5.466, 5.39], [6.64, 0.711, 3.411], [3.184, 7.831, 5.255], [4.025, 6.602, 7.505], [0.577, 8.629, 4.901], [1.884, 3.911, 7.286], [8.36, 6.988, 2.21], [3.72, 4.776, 1.53], [2.643, 5.439, 9.433], [8.906, 9.702, 3.324], [4.059, 8.505, 1.322], [6.728, 2.212, 7.765], [0.33, 8.859, 1.948], [8.202, 3.693, 9.779], [5.247, 8.139, 9.563], [3.797, 5.108, 4.965], [9.072, 5.72, 4.527], [1.678, 8.052, 7.508], [6.794, 4.72, 2.044], [10.166, 1.683, 3.04], [4.541, 2.952, 3.34], [5.416, 6.843, 3.034], [4.316, 0.761, 1.764], [5.23, 9.347, 4.218], [8.649, 0.329, 5.938], [0.678, 2.52, 9.706], [1.151, 5.422, 4.378], [6.932, 6.811, 7.639], [10.302, 2.768, 6.108], [10.408, 5.995, 7.143], [7.92, 3.136, 4.51]], "Y": [[5.295, 6.235, 0.87], [8.997, 9.529, 0.921], [10.204, 3.897, 8.245], [6.623, 4.67, 8.511], [5.367, 7.76, 6.192], [2.084, 6.018, 6.327], [10.458, 7.134, 3.411], [10.254, 3.738, 4.094], [7.692, 2.406, 2.401], [0.122, 7.4, 8.934]], "Zr": [[3.363, 7.934, 8.794], [5.328, 3.846, 5.296], [3.788, 8.011, 3.337], [1.724, 5.612, 0.706], [0.291, 10.351, 3.518], [4.546, 2.863, 1.079], [8.795, 5.507, 0.684]]}}, "run_times": ["melt and quench on the learned potential PET-MAD-S 1.6 (with VASP's single points, to correct its pressure), 6 runs (97 to 102 atoms): 7,864 to 12,808 s each on 4 vCPUs (AMD EPYC).", "r²SCAN+rVV10 relaxation in VASP, 6 runs (97 to 102 atoms): 257 to 822 s each on 16 vCPUs (AMD EPYC, Intel Xeon).", "r²SCAN response to a field in VASP, 4 runs (97 to 102 atoms): 1,072 to 2,426 s each on 16 vCPUs (AMD EPYC, Intel Xeon).", "r²SCAN+rVV10 force constants in VASP, 4 runs (97 to 102 atoms): 681 to 901 s each on 16 vCPUs (AMD EPYC, Intel Xeon).", "r²SCAN+rVV10 elastic constants in VASP, 6 runs (97 to 102 atoms): 745 to 1,968 s each on 16 vCPUs (AMD EPYC, Intel Xeon).", "HSE06 levels in VASP, 4 runs (97 to 102 atoms): 352 to 438 s each on 16 vCPUs (AMD EPYC, Intel Xeon).", "r²SCAN optical spectrum in VASP, 4 runs (97 to 102 atoms): 751 to 1,193 s each on 16 vCPUs (AMD EPYC, Intel Xeon)."]}